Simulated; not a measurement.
{"material": "amorphous SiO₂/largely crystalline HfO₂ with an oxide layer of 75% Dy and 25% Ti", "family": "dipole layers between amorphous silica and largely crystalline hafnia", "design": {"dopant": "Dy", "codopant": "Ti", "share": 25}, "added_cations_1e14_per_cm2": {"Dy": 5.44, "Ti": 1.81}, "method": "Learned potentials made this structure. NEP89 quenched the two films, and PET-MAD relaxed them, and then, with every mass set to 25 u, melted the middle of the stack at 5000 K, held it at 3200 K for 4.5 ps, cooled it to 1400 K in 9 ps and then to 100 K, and relaxed it. r²SCAN in our DFT code at 500 eV (PAW, Γ point, dipole correction) then relaxed it for up to 12 steps, towards 0.12 eV/Å. Atoms tagged 0 stayed where the potentials put them, and those tagged 2 moved as one body. The undoped stacks' and crystalline oxides' values were calculated beforehand in our DFT code, with the same PAW files. A threshold shift is the vacuum step of a blank, which is the same stack with a layer of HfO₂, less this stack's. The learned potential is poor for open 4f shells, so it melted Y in place of Dy, and only the DFT relaxation tells the two apart. There Dy is trivalent, with its 4f electrons held in the core, so their levels are left out of the gap.", "check_against_measurements": "This method missed its check: for six elements, differences between mean shifts were 0.32 V off, where 0.25 was allowed and predicting no change gives 0.44. That supports a large change's direction, and not its size. The other quantities are unchecked. Measured with Dy alone, in other stacks: about −0.25 V from a 1 nm cap, of which an unknown share reached the interface (Van Elshocht et al., Journal of Vacuum Science and Technology B 27, 209, 2009). Measured with Ti alone, in other stacks: about +0.25 V for 1 nm of its oxide (Maeng et al., Applied Physics Letters 96, 082905, 2010).", "limits": "There is no silicon channel, gate metal or fixed charge, and the layer was put at the interface by hand. The potentials have no explicit long-range electrostatics. PET-MAD's energies favour large dipoles more than r²SCAN's do, so it probably exaggerates differences between layers. The slab's free faces can set its gap. The melt's height is fixed by an assumed volume for each oxide, which the added thickness mostly repeats.", "note": "This is one small glass. Its step scatters from glass to glass by 0.6 to 1.2 V, depending on the layer, so only the mean of many is a prediction. A state's shares are as our DFT code divides it among the atoms, and another division would give other shares.", "caution": "Some of these results are doubtful; see the notes after them.", "zero_of_the_shifts": "The blank only adds HfO₂ to HfO₂, which should shift nothing, yet its vacuum step lies 0.26 ± 0.05 V from that of the stack with no layer, for an unknown cause. So the zero of these shifts is unsure by about that much, and those from the blank were mostly more negative than the measured ones. This layer's mean shift is negative from the blank and positive from the stack with no layer, so the calculation doesn't show which way it moves a threshold.", "threshold_shift_of_all_cells_V": {"mean": -0.188, "standard_error": 0.069, "cells": 127, "mean_from_the_stack_with_no_layer": 0.077}, "r2SCAN": {"vacuum_step_hafnia_less_silica_eV": -1.947, "slab_gap_eV": 2.367, "highest_filled_state_shares": {"O": 0.95, "Si": 0.03, "Hf": 0.0, "Dy": 0.02, "Ti": 0.0}, "lowest_empty_state_shares": {"O": 0.19, "Si": 0.0, "Hf": 0.04, "Dy": 0.0, "Ti": 0.76}, "threshold_shift_V": 0.093, "largest_force_left_eV_per_angstrom": 0.103, "dopants": {"Dy": {"effective_coordination_number": 5.31, "oxygen_bond_angstrom": 2.263, "share_of_its_oxygens_on_Si": 0.58, "share_of_its_oxygens_on_Hf": 0.46}, "Ti": {"effective_coordination_number": 4.08, "oxygen_bond_angstrom": 1.878, "share_of_its_oxygens_on_Si": 0.4, "share_of_its_oxygens_on_Hf": 0.6}}, "Si_O_Si_bridges": 40, "oxygens_on_one_Si": 16, "O_O_bonds": 0}, "structure_from_the_learned_potentials": {"cell_angstrom": [10.5, 10.5, 29.0], "elements": "O O O O O O O O O O Si O O Si O Si O Si Si Si O O Si O Si Si O O O O O O O O O Si Si Si Si O O O O Si Si Si Si O O O O O O Si O Si Si Si O Si Si O O O Si O O O O O O O Hf O O Hf O O O Hf Hf O Hf O Hf Hf Hf Hf O Hf O O Hf O O O Hf Hf Hf O O O O O O O O O O O O Hf Hf O Hf Hf O O O Hf O O Hf O O O O O Hf O O O O O O Hf O O Hf O O O O Hf O Dy O Dy Ti O O O O O O O Ti Dy O Dy Dy O O O Dy", "tags": "000000101001100110010111001110000001011111110011010100101011101010111111111211222211112211212122112222211112221211221211111121212122122122112222111111111111111111111", "positions_angstrom": [[5.554, 1.892, 6.162], [6.562, 4.452, 5.654], [10.26, 9.547, 7.6], [0.335, 1.472, 8.718], [4.855, 10.169, 7.527], [3.696, 0.195, 5.186], [0.14, 6.154, 12.787], [0.95, 10.071, 5.273], [1.09, 8.762, 12.352], [6.982, 8.707, 7.628], [5.445, 3.518, 6.456], [6.615, 7.199, 12.063], [3.923, 3.155, 11.1], [2.313, 3.588, 6.09], [0.058, 5.784, 7.865], [3.509, 7.261, 9.545], [5.148, 4.998, 12.502], [0.138, 5.9, 6.251], [1.889, 1.726, 8.322], [4.632, 8.535, 14.938], [4.656, 7.613, 8.432], [2.45, 6.171, 8.96], [0.76, 4.846, 12.058], [7.962, 3.455, 9.332], [2.177, 0.62, 5.646], [10.296, 10.442, 8.928], [6.51, 1.466, 10.067], [2.633, 8.545, 10.068], [6.635, 3.064, 14.394], [8.821, 9.131, 5.569], [3.919, 3.954, 5.998], [5.776, 3.847, 8.046], [0.394, 7.495, 5.901], [2.238, 0.575, 7.254], [6.264, 9.827, 5.386], [3.811, 4.043, 12.448], [7.304, 8.705, 6.014], [3.19, 1.691, 11.078], [0.851, 5.954, 9.287], [6.335, 9.418, 18.656], [8.717, 0.502, 9.144], [6.422, 5.504, 10.137], [4.252, 6.726, 10.863], [5.639, 6.119, 11.407], [7.601, 5.665, 6.096], [6.919, 4.729, 8.85], [6.733, 2.402, 15.895], [3.448, 7.483, 14.575], [7.612, 5.646, 7.719], [4.398, 0.651, 11.514], [9.173, 5.46, 5.65], [0.291, 9.832, 10.316], [2.057, 3.175, 7.638], [10.387, 9.056, 6.057], [0.361, 7.305, 10.06], [5.102, 0.3, 6.042], [5.919, 0.252, 10.943], [5.566, 8.991, 8.392], [3.94, 9.95, 14.496], [1.169, 8.512, 10.79], [8.105, 1.887, 9.951], [7.103, 7.134, 5.559], [8.552, 8.702, 13.248], [1.957, 2.213, 5.224], [7.33, 7.709, 13.447], [1.336, 4.87, 5.74], [5.766, 9.455, 9.944], [6.641, 0.146, 12.383], [2.016, 1.504, 12.12], [0.624, 4.791, 10.413], [2.872, 1.436, 9.533], [8.22, 1.816, 16.152], [4.87, 2.722, 18.131], [8.876, 1.747, 11.351], [5.239, 5.503, 15.422], [1.381, 7.185, 22.282], [4.844, 6.915, 20.026], [0.059, 3.691, 12.963], [8.381, 5.819, 23.757], [10.132, 4.52, 23.386], [4.884, 1.936, 22.285], [4.884, 5.816, 23.754], [10.276, 5.649, 19.574], [8.425, 1.7, 20.265], [1.441, 2.938, 18.143], [8.268, 8.323, 18.721], [6.63, 9.768, 23.384], [6.634, 4.523, 23.384], [6.75, 2.01, 18.399], [6.8, 0.582, 19.753], [6.63, 8.296, 21.992], [1.332, 1.694, 20.071], [1.38, 1.934, 22.286], [1.158, 9.719, 19.54], [1.38, 8.625, 23.807], [8.379, 0.566, 23.761], [1.447, 8.25, 18.174], [9.974, 0.457, 19.673], [10.129, 9.77, 23.385], [3.132, 3.045, 22.0], [10.132, 3.046, 21.998], [8.378, 8.625, 23.804], [4.885, 3.376, 23.811], [2.948, 6.793, 17.897], [1.46, 6.907, 20.074], [3.186, 4.15, 17.721], [9.31, 9.874, 17.938], [4.878, 0.566, 23.756], [10.132, 8.295, 21.994], [3.131, 8.297, 21.994], [4.854, 1.409, 20.059], [8.381, 7.184, 22.279], [3.146, 5.528, 19.521], [0.834, 6.999, 15.483], [4.88, 7.184, 22.28], [3.132, 4.52, 23.387], [10.482, 4.462, 17.873], [1.382, 5.815, 23.755], [0.204, 0.385, 14.18], [6.633, 5.623, 19.694], [1.418, 4.486, 15.09], [10.095, 7.283, 18.308], [10.294, 5.526, 14.673], [1.509, 4.396, 19.786], [8.382, 3.377, 23.811], [3.551, 9.16, 18.885], [10.129, 5.767, 21.799], [7.804, 6.305, 14.203], [8.382, 1.933, 22.286], [6.603, 3.804, 16.83], [1.381, 3.374, 23.814], [3.124, 0.518, 21.8], [5.053, 4.33, 19.45], [3.131, 5.769, 21.8], [10.127, 0.518, 21.801], [2.931, 0.37, 19.724], [4.881, 8.624, 23.808], [6.628, 0.518, 21.8], [8.707, 3.463, 17.549], [8.284, 4.541, 19.219], [1.378, 0.565, 23.759], [6.633, 5.768, 21.797], [6.634, 3.047, 21.997], [3.13, 9.771, 23.385], [8.391, 6.885, 20.203], [9.496, 10.458, 12.375], [3.77, 3.001, 13.713], [10.197, 0.563, 16.294], [6.805, 4.909, 15.051], [5.345, 1.625, 16.136], [6.704, 6.951, 18.187], [6.107, 8.377, 14.316], [8.763, 4.612, 15.839], [1.195, 2.134, 16.297], [3.152, 1.621, 18.19], [8.381, 9.644, 20.208], [5.011, 8.155, 18.307], [1.635, 8.817, 14.451], [1.305, 9.448, 16.624], [5.107, 1.148, 13.744], [2.994, 5.714, 15.863], [10.022, 1.933, 18.209], [2.398, 4.836, 12.392], [4.844, 8.394, 16.561], [1.471, 2.451, 14.056]]}, "structure_after_r2SCAN": {"cell_angstrom": [10.5, 10.5, 29.0], "elements": "O O O O O O O O O O Si O O Si O Si O Si Si Si O O Si O Si Si O O O O O O O O O Si Si Si Si O O O O Si Si Si Si O O O O O O Si O Si Si Si O Si Si O O O Si O O O O O O O Hf O O Hf O O O Hf Hf O Hf O Hf Hf Hf Hf O Hf O O Hf O O O Hf Hf Hf O O O O O O O O O O O O Hf Hf O Hf Hf O O O Hf O O Hf O O O O O Hf O O O O O O Hf O O Hf O O O O Hf O Dy O Dy Ti O O O O O O O Ti Dy O Dy Dy O O O Dy", "tags": "000000101001100110010111001110000001011111110011010100101011101010111111111211222211112211212122112222211112221211221211111121212122122122112222111111111111111111111", "positions_angstrom": [[5.554, 1.892, 6.162], [6.562, 4.452, 5.654], [10.26, 9.547, 7.6], [0.335, 1.472, 8.718], [4.855, 10.169, 7.527], [3.696, 0.195, 5.186], [0.403, 6.233, 12.844], [0.95, 10.071, 5.273], [1.191, 8.803, 12.302], [6.982, 8.707, 7.628], [5.445, 3.518, 6.456], [6.665, 7.213, 12.049], [4.051, 3.122, 11.047], [2.313, 3.588, 6.09], [0.058, 5.784, 7.865], [3.527, 7.252, 9.539], [5.217, 5.001, 12.467], [0.138, 5.9, 6.251], [1.889, 1.726, 8.322], [4.82, 8.484, 14.846], [4.656, 7.613, 8.432], [2.468, 6.152, 8.974], [0.862, 4.885, 12.066], [7.963, 3.465, 9.352], [2.177, 0.62, 5.646], [10.296, 10.442, 8.928], [6.541, 1.469, 10.092], [2.663, 8.558, 10.006], [6.853, 3.08, 14.28], [8.821, 9.131, 5.569], [3.919, 3.954, 5.998], [5.776, 3.847, 8.046], [0.394, 7.495, 5.901], [2.238, 0.575, 7.254], [6.264, 9.827, 5.386], [3.931, 3.996, 12.395], [7.304, 8.705, 6.014], [3.26, 1.688, 11.02], [0.863, 5.954, 9.279], [6.562, 9.293, 18.543], [8.73, 0.502, 9.172], [6.426, 5.546, 10.111], [4.268, 6.76, 10.882], [5.67, 6.152, 11.393], [7.601, 5.665, 6.096], [6.919, 4.729, 8.85], [6.972, 2.376, 15.751], [3.687, 7.399, 14.429], [7.612, 5.646, 7.719], [4.418, 0.616, 11.489], [9.173, 5.46, 5.65], [0.334, 9.83, 10.293], [2.057, 3.175, 7.638], [10.387, 9.056, 6.057], [0.39, 7.311, 10.052], [5.102, 0.3, 6.042], [5.95, 0.231, 10.928], [5.566, 8.991, 8.392], [4.063, 9.877, 14.428], [1.22, 8.517, 10.749], [8.132, 1.899, 9.976], [7.103, 7.134, 5.559], [8.7, 8.717, 13.119], [1.957, 2.213, 5.224], [7.487, 7.724, 13.366], [1.336, 4.87, 5.74], [5.799, 9.441, 9.937], [6.657, 0.11, 12.369], [2.034, 1.565, 12.013], [0.646, 4.815, 10.437], [2.919, 1.43, 9.488], [8.46, 1.791, 16.003], [5.118, 2.614, 18.016], [8.938, 1.768, 11.359], [5.51, 5.507, 15.385], [1.63, 7.051, 22.132], [5.091, 6.802, 19.898], [0.124, 3.795, 13.032], [8.629, 5.685, 23.608], [10.38, 4.386, 23.236], [5.132, 1.802, 22.135], [5.132, 5.682, 23.604], [10.516, 5.553, 19.439], [8.667, 1.58, 20.118], [1.69, 2.836, 18.022], [8.494, 8.217, 18.572], [6.878, 9.635, 23.234], [6.882, 4.389, 23.235], [6.996, 1.89, 18.26], [7.042, 0.463, 19.603], [6.878, 8.162, 21.842], [1.574, 1.578, 19.934], [1.629, 1.8, 22.136], [1.388, 9.615, 19.342], [1.628, 8.491, 23.657], [8.628, 0.433, 23.611], [1.681, 8.13, 17.987], [10.211, 0.333, 19.523], [10.378, 9.636, 23.235], [3.381, 2.912, 21.85], [10.38, 2.912, 21.848], [8.627, 8.492, 23.654], [5.133, 3.242, 23.661], [3.213, 6.689, 17.775], [1.704, 6.8, 19.928], [3.437, 4.051, 17.612], [9.486, 9.789, 17.785], [5.126, 0.433, 23.606], [10.38, 8.162, 21.845], [3.38, 8.163, 21.844], [5.1, 1.295, 19.915], [8.629, 7.05, 22.129], [3.391, 5.413, 19.388], [1.14, 6.952, 15.531], [5.129, 7.05, 22.13], [3.381, 4.386, 23.237], [10.712, 4.363, 17.76], [1.63, 5.681, 23.605], [0.416, 0.374, 14.085], [6.874, 5.515, 19.546], [1.631, 4.437, 15.088], [10.328, 7.191, 18.18], [10.542, 5.508, 14.697], [1.751, 4.292, 19.664], [8.63, 3.243, 23.661], [3.789, 9.04, 18.792], [10.377, 5.633, 21.649], [7.995, 6.331, 14.123], [8.63, 1.8, 22.136], [6.823, 3.727, 16.741], [1.629, 3.24, 23.664], [3.372, 0.384, 21.65], [5.302, 4.219, 19.33], [3.38, 5.635, 21.65], [10.375, 0.384, 21.651], [3.166, 0.259, 19.57], [5.129, 8.49, 23.658], [6.877, 0.384, 21.65], [8.936, 3.365, 17.462], [8.521, 4.423, 19.125], [1.627, 0.432, 23.609], [6.881, 5.634, 21.647], [6.882, 2.913, 21.847], [3.378, 9.638, 23.235], [8.622, 6.775, 20.055], [9.695, 10.472, 12.316], [3.904, 2.961, 13.666], [10.419, 0.489, 16.177], [7.062, 4.913, 14.975], [5.601, 1.558, 15.996], [6.93, 6.837, 18.036], [6.33, 8.423, 14.302], [8.958, 4.628, 15.804], [1.428, 2.05, 16.185], [3.398, 1.513, 18.042], [8.636, 9.514, 20.072], [5.234, 8.035, 18.196], [1.871, 8.748, 14.357], [1.534, 9.412, 16.501], [5.219, 1.1, 13.713], [3.268, 5.64, 15.765], [10.262, 1.836, 18.085], [2.496, 4.743, 12.352], [4.999, 8.332, 16.466], [1.598, 2.458, 13.976]]}, "notes_on_the_results": {"known_limit": "Where our DFT code holds a lanthanide's 4f shell in the core, it uses pslibrary's PAW files with an added f projector. That projector was set by agreement with VASP, so a repeat in VASP isn't wholly independent. "}, "run_times": ["melt and quench of 2 cells with the learned potential PET-MAD, 64 runs (165 atoms): 1,990 to 5,839 s each on 4 vCPUs (AMD EPYC, Intel Xeon).", "r²SCAN relaxation in our DFT code, 128 runs (165 atoms): 114 to 1,464 s each on 16 vCPUs (AMD EPYC, Intel Xeon).", "HSE06 single point in our DFT code, 4 runs (165 atoms): 517 to 882 s each on 16 vCPUs (AMD EPYC)."]}